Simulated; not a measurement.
{"formula": "Ni7Pd2As2", "space_group": "P-1", "property": "plasma frequency and Fermi velocity", "method": {"name": "r²SCAN", "program": "The DFT code and BoltzTraP2 26.3.1", "known_error": "In our tests on 28 metals, its plasma frequencies missed the measured ones by 13% in the median and were mostly too high, most of all in the magnets Fe and FeSn, at 1.7 and 2.6 times the measured."}, "notes": ["The sums over the Fermi surface are at 300 K, without spin–orbit coupling. The plasma frequency is Drude's, unscreened. All electrons are taken to have one mean free path λ, which isn't calculated. Correlations that make electrons heavier are left out.", "These are the figures of the magnetic order that is given, and can change much with that order.", "The remaining notes are on the crystal's structure and ground state.", "r²SCAN can give a metal moments that are too large, or that the real one lacks, and can choose the wrong order."], "caution": "Some of these results are doubtful; see the notes after them.", "structure": {"cell": {"a": 4.456, "b": 4.778, "c": 6.668, "alpha": 78.23, "beta": 75.14, "gamma": 84.35}, "sites": [["Ni", "1a", 0, 0, 0], ["Ni", "2i", 0.1487, 0.8392, 0.6123], ["Ni", "2i", 0.2869, 0.3429, 0.517], ["Ni", "2i", 0.3034, 0.469, 0.89], ["Pd", "2i", 0.4279, 0.026, 0.2195], ["As", "2i", 0.1527, 0.5948, 0.2182]], "relaxed_in": "r²SCAN", "starting_structure": "a calculated one from the Alexandria database"}, "values": {"plasma_frequency_eV": 2.53, "rms_fermi_velocity_1e5_m_per_s": 2.1, "resistivity_times_mean_free_path_1e-16_ohm_m2": 17.5, "lowest_plasma_frequency_eV": 2.02, "highest_plasma_frequency_eV": 2.83, "resistivity_times_mean_free_path_along_best_axis_1e-16_ohm_m2": 14.0, "resistivity_times_mean_free_path_along_worst_axis_1e-16_ohm_m2": 27.0}, "ground_state": {"method": "r²SCAN", "program": "dft", "energy_above_hull_meV_per_atom": 115, "magnetic_order": "antiferromagnetic"}, "notes_on_the_results": {"notes": ["The plasma frequency is 2.83 eV at 17° from [111], 2.67 at 13° from the normal to the bc plane and 2.02 at 8° from [01−1], with a root mean square of 2.53. On their own k-mesh, these sums have 0.68 states per eV and atom at the Fermi level.", "The resistivity times λ is 14.0 × 10⁻¹⁶ Ω m² at 19° from [110], 16.0 at 16° from [1−1−1] and 27.0 at 11° from [01−1], with a harmonic mean of 17.5.", "A check of the slopes at some points suggests that the interpolation makes the plasma frequency about 4% too low."]}, "run_times": {"this_property": ["r²SCAN single point with band energies, 69 runs (22 atoms, 360 k-points, spin-polarised): from 2.1 min (bands at 241 k-points) to 5.8 min (bands at 236 k-points) on 16 vCPUs (Intel Xeon), summing to 4.4 h.", "BoltzTraP2, band interpolation and Boltzmann transport, 3 runs (22 atoms, 28 bands): from 5 s (163 irreducible k-points) to 9 s (1,177 irreducible k-points) on 4 vCPUs (AMD EPYC), summing to 22 s.", "BoltzTraP2, band interpolation and Boltzmann transport, 2 runs (22 atoms, 28 bands): 28 s (3,302 irreducible k-points) and 3.7 min (9,410 irreducible k-points) on 32 vCPUs (AMD EPYC).", "Together these used 72 vCPU-hours."]}}